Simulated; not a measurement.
{"formula": "CrCo5Al4", "space_group": "P4/mmm", "property": "Bader charges", "method": {"name": "r²SCAN, with Bader's analysis of the density", "program": "our DFT code", "known_error": "In our tests on over 100 crystals, our DFT code's and VASP's mean charges of an element differed by 0.01 e in the median, and by about 0.3 e at most, in perchlorates, where our DFT code's match a calculation with all the electrons."}, "notes": ["Sites are numbered by element in the order of the structure's list, and are given only where an element's atoms differ by 0.05 e or more.", "A Bader charge is not an oxidation state: in a salt it's usually smaller, and in an alloy it also counts how the atoms share the space.", "Our own script averages the atoms' charges, and gives any maximum of the density on a bond between two like atoms of a non-metal or metalloid to those atoms.", "Electrons between the atoms, as in an electride, count as an atom's unless the density has a maximum there.", "The remaining notes are on the crystal's structure and ground state.", "r²SCAN puts the magnetic metals Cr, Fe and Co too low in energy beside many of their compounds, so one that has been made can seem unstable, most of all where that element is among its competing phases.", "r²SCAN can give a metal moments that are too large, or that the real one lacks, and can choose the wrong order."], "caution": "The crystal's structure or ground state is in some doubt; see the notes after the results.", "structure": {"cell": {"a": 2.824, "c": 14.262}, "sites": [["Cr", "1a", 0, 0, 0], ["Co", "1d", 0.5, 0.5, 0.5], ["Co", "2h", 0.5, 0.5, 0.0985], ["Co", "2h", 0.5, 0.5, 0.3016], ["Al", "2g", 0, 0, 0.1995], ["Al", "2g", 0, 0, 0.4003]], "relaxed_in": "r²SCAN", "starting_structure": "a calculated one from the Alexandria database"}, "values": {"mean_charges_e": {"Cr": 0.67, "Co": -1.73, "Al": 2.0}, "charges_of_unlike_sites_e": {"Co1": -2.02, "Co2": -1.27, "Co3": -2.05, "Al1": 1.96, "Al2": 2.04}, "mean_basin_volumes_Å3": {"Cr": 10.0, "Co": 16.7, "Al": 5.1}}, "ground_state": {"method": "r²SCAN", "program": "our DFT code", "energy_above_hull_meV_per_atom": 43, "magnetic_order": "ferromagnetic", "kind_of_order_is_decided_in_this_method": false}, "notes_on_the_results": {"notes": ["The remaining notes are on the crystal's structure and ground state.", "The magnetic order is undecided, since the lowest states are too close to rank with confidence."]}, "run_times": {"this_property": ["Our DFT code, r²SCAN single point with Bader charges (10 atoms, 784 k-points, spin-polarised): 2.8 min on 4 vCPUs (AMD EPYC)."]}}